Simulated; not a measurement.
{"formula": "Li6RuN4", "space_group": "P4_2/nmc", "property": "magnetic ground state among collinear orders", "method": {"name": "r²SCAN", "program": "dft", "known_error": "On insulators without a U in our tests, it told rightly whether a magnet has a net moment or is an antiferromagnet in 124 of 135, missed measured ordered moments by 0.4 μB on average, and gave an order to 9 of 22 that really have none. Its competing phases and elements may have used any of our builds. Put on one zero, their energies agreed within 0.13 meV per atom in nine of ten, but about one magnetic run in fifty ended in another state."}, "notes": ["The moments are spins alone, and a site's is that within a sphere whose radius is about 0.4 of its atom's shortest bond."], "caution": "Some of these results are doubtful; see the notes after them.", "values": {"magnetic_order": "antiferromagnetic", "kind_of_order_is_decided_in_this_method": true, "net_moment_μB_per_formula_unit": 0.0, "site_moments_μB": {"Ru": [0.78, -0.78], "N": [0.13, -0.13]}, "list_of_orders": [{"order": "the ground state's order (spins opposed in none of the Ru–Ru pairs at 4.87 Å, all at 5.27 Å and none at 6.60 Å)", "energy_meV_per_magnetic_atom": -21}, {"order": "spins opposed in none of the Ru–Ru pairs at 4.87 Å, half at 5.27 Å and all at 6.60 Å", "energy_meV_per_magnetic_atom": -16.2}, {"order": "spins opposed in all of the Ru–Ru pairs at 4.87 Å, half at 5.27 Å and all at 6.60 Å", "energy_meV_per_magnetic_atom": -14.4}, {"order": "spins opposed in none of the Ru–Ru pairs at 4.87 Å, half at 5.27 Å and half at 6.60 Å", "energy_meV_per_magnetic_atom": -13.9}, {"order": "parallel spins", "energy_meV_per_magnetic_atom": 0}]}, "structure": {"origin_choice": 2, "cell": {"a": 6.605, "c": 4.866}, "sites": [["Li", "4d", 0.25, 0.25, 0.1595], ["Li", "8f", 0.5351, 0.4649, 0.25], ["Ru", "2a", 0.75, 0.25, 0.75], ["N", "8g", 0.25, 0.5056, 0.4438]], "relaxed_in": "r²SCAN", "starting_structure": "a calculated one from the Materials Project"}, "ground_state": {"method": "r²SCAN", "program": "dft", "energy_above_hull_meV_per_atom": 0}, "notes_on_the_results": {"notes": ["By their coarse meshes of k-points, the list's energies can be several meV off.", "Spins are parallel out to 4.87 Å, and opposed in all of the Ru–Ru pairs at 5.27 Å and in none at 6.60 Å. The spins form alternating (100) layers, 3.3 Å apart.", "This is the lowest state found from eight collinear starts. The list's distances and energies, per Ru, are from rougher runs with fewer k-points, on the structure relaxed from parallel spins. With the full k-points, and relaxed only where that promised a gain, this state lies 21 meV per Ru below parallel spins. Relaxing this order promised next to no gain, so its structure is the one to which the parallel start relaxed. The list leaves out further states, from −11.4 up. In the list, the state at 0 is a metal.", "Without a U, the gap in r²SCAN of a compound with moments on an open d shell can be several times too narrow.", "The ground state leaves out spin–orbit coupling, which is strong on Ru, and can change or remove the moments, and with them the order and any gap."]}}